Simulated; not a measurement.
{"formula": "Ba3Ru2OsO9", "space_group": "R-3m", "property": "plasma frequency and Fermi velocity", "method": {"name": "r²SCAN", "program": "The DFT code and BoltzTraP2 26.3.1", "known_error": "In our tests on 28 metals, its plasma frequencies missed the measured ones by 13% in the median and were mostly too high, most of all in the magnets Fe and FeSn, at 1.7 and 2.6 times the measured."}, "notes": ["BoltzTraP2 interpolated the bands from 5975 irreducible k-points. The sums over the Fermi surface are at 300 K, without spin–orbit coupling. The plasma frequency is Drude's, unscreened. All electrons are taken to have one mean free path λ, which isn't calculated. Correlations that make electrons heavier are left out.", "These are the figures of the magnetic order that is given, and can change much with that order.", "The remaining notes are on the crystal's structure and ground state.", "Without a U, r²SCAN can turn an insulating oxide or halide with moments into a metal.", "The magnetic orders were compared without spin–orbit coupling, which is strong on Ru and Os, and can change which is lowest.", "r²SCAN can give a metal moments that are too large, or that the real one lacks, and can choose the wrong order."], "caution": "Some of these results are doubtful; see the notes after them.", "structure": {"cell": {"a": 5.794, "c": 21.603}, "sites": [["Ba", "3a", 0, 0, 0], ["Ba", "6c", 0, 0, 0.2213], ["Ru", "6c", 0, 0, 0.3832], ["Os", "3b", 0, 0, 0.5], ["O", "9e", 0.5, 0, 0], ["O", "18h", 0.1563, 0.8437, 0.5558]], "relaxed_in": "r²SCAN", "starting_structure": "a calculated one, made by putting other elements into a structure from the Materials Project or the Crystallography Open Database and relaxing it with the learned potential PET-OMat"}, "values": {"plasma_frequency_eV": 1.04, "rms_fermi_velocity_1e5_m_per_s": 2.02, "resistivity_times_mean_free_path_1e-16_ohm_m2": 113, "lowest_plasma_frequency_eV": 0.89, "highest_plasma_frequency_eV": 1.29, "resistivity_times_mean_free_path_along_best_axis_1e-16_ohm_m2": 104, "resistivity_times_mean_free_path_along_worst_axis_1e-16_ohm_m2": 118, "spin_polarisation_of_current_percent": 98}, "ground_state": {"method": "r²SCAN", "program": "dft", "energy_above_hull_meV_per_atom": 11, "magnetic_order": "ferrimagnetic", "kind_of_order_is_decided_in_this_method": false}, "notes_on_the_results": {"notes": ["The plasma frequency is 0.89 eV in the ab plane and 1.29 along c, with a root mean square of 1.04.", "The resistivity times λ is 118 × 10⁻¹⁶ Ω m² in the ab plane and 104 along c, with a harmonic mean of 113.", "The mean plasma frequency is 0.11 eV for the spin of the positive moments and 1.03 eV for the spin of the negative moments, which add in squares. In these sums the two spins have 0.02 and 0.12 states per eV and atom, with root-mean-square velocities of 0.50 and 2.21 × 10⁵ m/s. With one relaxation time, the current's spin polarisation is 98%, in favour of the spin of the negative moments.", "In this method it has few carriers, whose number rests on a slight overlap of the bands, so these figures are only rough.", "The remaining notes are on the crystal's structure and ground state.", "The Ru and Os ions lie on a symmetry axis and, by a rough count from the net moment, may have their d level partly filled, and no run started from a Jahn–Teller distortion that alternates from ion to ion. So r²SCAN could have missed a gap that needs such a distortion, or an order of the orbitals or charges.", "Spin–orbit coupling takes the ground state's density of states at the Fermi level from 0.19 to 0.36 per eV per atom."]}, "run_times": {"this_property": ["r²SCAN single point with band energies, 21 runs (15 atoms, 784 k-points, spin-polarised): from 25 s (bands at 133 k-points) to 75 s (bands at 747 k-points) on 16 vCPUs (Intel Xeon), summing to 19 min.", "BoltzTraP2, band interpolation and Boltzmann transport, 5 runs (15 atoms, 9 bands): from 6 s (49 irreducible k-points) to 32 s (2,236 irreducible k-points) on 4 vCPUs (AMD EPYC), summing to 59 s.", "BoltzTraP2, band interpolation and Boltzmann transport (15 atoms, 9 bands, 5,975 irreducible k-points): 2.7 min on 32 vCPUs (AMD EPYC).", "Together these used 6.7 vCPU-hours."]}}